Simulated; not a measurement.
{"formula": "TaFe4Al", "space_group": "F-43m", "property": "Bader charges", "method": {"name": "r²SCAN, with Bader's analysis of the density", "program": "our DFT code", "known_error": "In our tests on over 100 crystals, our DFT code's and VASP's mean charges of an element differed by 0.01 e in the median, and by about 0.3 e at most, in perchlorates, where our DFT code's match a calculation with all the electrons."}, "notes": ["A Bader charge is not an oxidation state: in a salt it's usually smaller, and in an alloy it also counts how the atoms share the space.", "Our own script averages the atoms' charges, and gives any maximum of the density on a bond between two like atoms of a non-metal or metalloid to those atoms.", "Electrons between the atoms, as in an electride, count as an atom's unless the density has a maximum there.", "The values leave out spin–orbit coupling.", "The remaining notes are on the crystal's structure and ground state.", "r²SCAN puts the magnetic metals Cr, Fe and Co too low in energy beside many of their compounds, so one that has been made can seem unstable, most of all where that element is among its competing phases.", "The magnetic orders were compared without spin–orbit coupling, which is strong on Ta, and can change which is lowest.", "r²SCAN can give a metal moments that are too large, or that the real one lacks, and can choose the wrong order."], "values": {"mean_charges_e": {"Ta": 0.85, "Fe": -0.5, "Al": 1.14}, "mean_basin_volumes_Å3": {"Ta": 15.5, "Fe": 13.0, "Al": 9.6}}, "structure": {"cell": {"a": 6.76}, "sites": [["Ta", "4a", 0, 0, 0], ["Fe", "16e", 0.6246, 0.6246, 0.6246], ["Al", "4c", 0.25, 0.25, 0.25]], "relaxed_in": "r²SCAN", "starting_structure": "a calculated one from the Alexandria database"}, "ground_state": {"method": "r²SCAN", "program": "our DFT code", "energy_above_hull_meV_per_atom": 47, "magnetic_order": "ferrimagnetic"}, "run_times": {"this_property": ["Our DFT code, r²SCAN single point with Bader charges (6 atoms, 11×11×11 k-mesh, spin-polarised): 41 s on 4 vCPUs (AMD EPYC)."]}}